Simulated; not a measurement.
{"property": "formation energy and charge levels of a defect in a 2D semiconductor or insulator", "host": "monolayer WSSe (Janus 2H)", "formula": "WSSe", "defect": "Sn on a site of W", "symbol": "Sn_W", "series": ["Atoms on a site of W, in monolayer WSSe, with what is put in changing", "Monolayers with Sn on the site of a cation, with the host changing"], "method": "Plane-wave PAW DFT in our DFT code, on a free-standing monolayer that repeats only in its plane, with no symmetry and no vibrations. r²SCAN+rVV10 made 64 rough relaxations in a cell of 48 sites at one k-point, from different sites, remade bonds, random moves and net spins, and from the lowest neutral shapes among 120 relaxations in a learned potential. The search had no starts from the learned potential PET-MAD. In 3,051 other cases its starts gave a neutral form over 0.1 eV (4% of a typical gap) below the other first starts' in 1.0%, and such a form of another defect in 2.4%. That test covered only neutral states. r²SCAN+rVV10 relaxed the lowest few at each charge in the main cell of 108 sites at Γ, and HSE06, which has no dispersion here, relaxed the lowest few of those, and each charge's shape at the next. r²SCAN+rVV10 also tried HSE06's lowest. rev-vdW-DF2 relaxed only r²SCAN+rVV10's lowest, or failing that HSE06's. Each of these three functionals has its own lattice, which is held. Forces were brought under 0.025 eV/Å. The charges from −2 to +2 were tried. The screened hybrid is a single point on HSE06's structure. It is r²SCAN with a share of exact exchange that follows the sheet's calculated screening, from 7% at short range to 100% at long range. Spin–orbit coupling is only in the values that name it, which are single points with any moment along the normal. Each listed charge's lowest state in the main cell was tested by our DFT code's search for lower electronic states. A charged cell is corrected to a lone defect by our own form of the dielectric-slab correction (after Komsa and others, Phys. Rev. X 4, 031044), with r²SCAN+rVV10's static polarisabilities and the far atoms' potentials.", "lab_check_and_known_error": "This kind missed its lab check for levels, sites and ionisation energies, and passed it for the type of doping. The levels were measured by tunnelling in Mo and W dichalcogenides on substrates, while these sheets are free, and are themselves uncertain by 0.1 to 0.35 eV. With spin–orbit shifts added, HSE06's one-electron levels missed 21 measured depths by 0.30 eV on average (14% of the gap, against a mark of 10%), mostly by being shallower, and ordered 87% of clearly different pairs rightly. Its charge transition levels missed 12 by 0.29 eV (15%), the screened hybrid's by 0.27 (14%), and both ordered only 55% rightly. HSE06 had the measured type of doping in 24 of 26 cases, and the site, shape or spin in 10 of 14, some of them measured on thicker crystals, and two hosts' ionisation energies missed by 3% on average. Before doubtful measurements were set aside those were 25 of 29, 10 of 15 and, for three hosts, 6%. No formation energy was checked against a measurement. In r²SCAN+rVV10, and mostly in Mo and W dichalcogenides, a cell about twice as large moved formation energies and levels by 0.02 eV on average (under 1% of the mean energy or gap), though a shallow carrier's can move by 0.2. In that functional VASP repeated 49 formation energies to 0.02 eV on average (0.7% of their mean size), and 99 levels to under 0.01 eV (0.3% of the gap). In 59 cases from across this kind, a search with three times the starts found an HSE06 state that was over 0.1 eV lower (4% of a typical gap) at 10 of 195 charges, by up to 0.85 eV, though at none in a Mo or W dichalcogenide.", "definitions": "A defect counts as named while its guests stay near their sites and no other atom leaves its own by most of a bond. Other defects of the same atoms, such as swaps, weren't searched in full. Charge transition levels are thermodynamic, between the lowest shapes and spins found at each charge, and include the weakly screened energy of charging a sheet in vacuum. Of the band gaps, only the screened hybrid's and G₀W₀'s have that energy too, so a level just beyond another method's edge (a negative depth) can be inside a free sheet's gap. The screened hybrid's depths can be a few tenths of an eV too large, as its gap is mostly wider than G₀W₀'s and lacks spin–orbit coupling. A substrate or a dielectric would narrow the gap, and make donors and acceptors shallower. A carrier spreads over the cell if its mean weight on the outer half of the atoms is over 60% of that on all. A charge that is only such a carrier isn't counted, and a method that doesn't hold a charge has no value for its levels. A defect that is positive at mid-gap acts as a donor, and one that is negative as an acceptor, while a neutral one may still be a deep trap. There two charges are given where a level lies within 0.1 eV, and a neutral defect's spread carrier counts as given up. The screening length is 2π times the in-plane polarisability. One-electron levels are Kohn–Sham eigenvalues above that method's valence band, aligned by the far atoms with no charge correction. They're among the ten bands on either side of the last filled one, less those that spread over the cell. Without spin or spin–orbit coupling each holds two electrons. HSE06's solid reservoirs have r²SCAN+rVV10's cells, which are scaled to its own minimum unless they hold layers, chains or molecules. In a limit that is rich in one of the host's elements, the monolayer sets the other's, and no further compound is considered. A method in which the monolayer is unstable against its elements has no such limits. Heights count from the bent sheet, and nearest atoms are in Å from the defect's middle, with z along the normal. Moments are Hirshfeld's. A small v is a vacancy.", "notes": ["Sn_W(+1) has another spin within 0.05 eV in HSE06, so its spin is undecided.", "Sn_W(+1) ended with other moments in r²SCAN+rVV10 with spin–orbit coupling than it started with.", "Sn_W(0) has another spin within 0.05 eV in HSE06, so its spin is undecided.", "In r²SCAN+rVV10 the level to the charge +2 lies well inside the valence band, and isn't listed."], "host_values": {"vacuum": "Energies count from the mean of the two faces' vacuum levels. In HSE06 that of the S face, at positive z, lies 0.74 eV above the Se face's.", "lattice_constants_Å": {"HSE06": [3.222], "r²SCAN+rVV10": [3.234], "rev-vdW-DF2": [3.238]}, "bonds_in_HSE06_Å": {"W–S": [2.41], "W–Se": [2.52]}, "band_gap_eV": {"HSE06": 2.24, "screened hybrid": 2.76, "r²SCAN+rVV10": 1.85, "rev-vdW-DF2": 1.74, "r²SCAN+rVV10 with spin–orbit coupling": 1.58, "G₀W₀ from r²SCAN, on HSE06's structure": 2.54}, "valence_band_from_the_vacuum_eV": {"HSE06": -5.82, "screened hybrid": -6.12, "r²SCAN+rVV10": -5.67, "rev-vdW-DF2": -5.64, "r²SCAN+rVV10 with spin–orbit coupling": -5.43}, "static_screening_length_in_r²SCAN+rVV10_Å": 41.2, "formation_energy_eV_per_formula_unit": {"HSE06": -2.31, "r²SCAN+rVV10": -2.05, "rev-vdW-DF2": -1.95}}, "formation_energy_when_neutral_eV": {"from α-Sn and bcc W": {"HSE06": 5.11, "r²SCAN+rVV10": 4.7, "rev-vdW-DF2": 4.75}}, "charge_with_the_Fermi_level_at_mid_gap": {"HSE06": "0 or -1", "screened hybrid": "0 or -1", "r²SCAN+rVV10": "0 or -1", "rev-vdW-DF2": "0 or -1"}, "charges_stable_within_the_gap": {"HSE06": [1, 0, -1, -2], "screened hybrid": [1, 0, -1, -2]}, "charge_transition_levels": [{"transition": "(+1/0)", "from_the_vacuum_eV": {"HSE06": -5.48, "screened hybrid": -5.5, "r²SCAN+rVV10": -5.49, "rev-vdW-DF2": -5.56, "r²SCAN+rVV10 with spin–orbit coupling": -5.48}, "above_the_valence_band_eV": {"HSE06": 0.34, "screened hybrid": 0.62, "r²SCAN+rVV10": 0.18, "rev-vdW-DF2": 0.08, "r²SCAN+rVV10 with spin–orbit coupling": -0.05}, "below_the_conduction_band_eV": {"HSE06": 1.9, "screened hybrid": 2.14, "r²SCAN+rVV10": 1.67, "rev-vdW-DF2": 1.67, "r²SCAN+rVV10 with spin–orbit coupling": 1.63}}, {"transition": "(0/-1)", "from_the_vacuum_eV": {"HSE06": -4.62, "screened hybrid": -4.63, "r²SCAN+rVV10": -4.64, "rev-vdW-DF2": -4.74, "r²SCAN+rVV10 with spin–orbit coupling": -4.62}, "above_the_valence_band_eV": {"HSE06": 1.2, "screened hybrid": 1.48, "r²SCAN+rVV10": 1.02, "rev-vdW-DF2": 0.9, "r²SCAN+rVV10 with spin–orbit coupling": 0.8}, "below_the_conduction_band_eV": {"HSE06": 1.04, "screened hybrid": 1.28, "r²SCAN+rVV10": 0.83, "rev-vdW-DF2": 0.84, "r²SCAN+rVV10 with spin–orbit coupling": 0.78}}, {"transition": "(-1/-2)", "from_the_vacuum_eV": {"HSE06": -3.77, "screened hybrid": -3.78, "r²SCAN+rVV10": -3.8, "rev-vdW-DF2": -3.88, "r²SCAN+rVV10 with spin–orbit coupling": -3.78}, "above_the_valence_band_eV": {"HSE06": 2.05, "screened hybrid": 2.33, "r²SCAN+rVV10": 1.87, "rev-vdW-DF2": 1.76, "r²SCAN+rVV10 with spin–orbit coupling": 1.65}, "below_the_conduction_band_eV": {"HSE06": 0.19, "screened hybrid": 0.43, "r²SCAN+rVV10": -0.01, "rev-vdW-DF2": -0.02, "r²SCAN+rVV10 with spin–orbit coupling": -0.07}}], "agreement_of_the_methods": "HSE06, r²SCAN+rVV10 and rev-vdW-DF2 agree on the sign of the formation energy from the elements, and span 0.41 eV, or 8% of the largest. HSE06, screened hybrid, r²SCAN+rVV10 and rev-vdW-DF2 agree on its charge at mid-gap, though a level lies close to there. From the vacuum, the 4 functionals' (+1/0) levels span 0.08 eV, or 4% of HSE06's gap. From the vacuum, the 4 functionals' (0/-1) levels span 0.12 eV, or 5% of HSE06's gap. From the vacuum, the 4 functionals' (-1/-2) levels span 0.11 eV, or 5% of HSE06's gap.", "states": [{"charge": 1, "method": "HSE06", "net_spin_μB": 3, "structure": "One Sn lies 0.17 Å along the normal from a site of W, with 3 S at 2.50 Å, 3 Se at 2.69 Å and 6 W at 3.37 Å.", "largest_moments_μB": ["W 0.35", "W 0.35", "W 0.35", "W 0.35", "W 0.35", "W 0.35", "Sn 0.12"], "Bader_charges_e": ["Sn +1.51"], "one_electron_levels_in_the_gap_eV": {"HSE06": ["0.08 (×2): up, filled, 66% on W, 18% on Se, 15% on S", "1.83 (×2): up, empty, 48% on W, 24% on Se, 20% on S, 8% on Sn", "2.20 (×2): up, empty, 54% on W, 26% on Se, 19% on S", "0.96 (×2): down, empty, 60% on W, 19% on Se, 18% on S", "1.04: down, empty, 66% on W, 15% on S, 12% on Se, 6% on Sn", "1.99: down, empty, 33% on Se, 27% on W, 26% on S, 13% on Sn"], "r²SCAN+rVV10 with spin–orbit coupling": ["0.00: filled", "0.37 (×2): empty", "0.45: empty", "1.28: empty", "1.32: empty", "1.38: empty", "1.48: empty"]}, "charge_correction_eV": 0.75, "nearest_atoms": ["Sn 0.00 0.00 0.31", "S 0.00 2.07 1.71", "S 1.79 -1.03 1.71", "S -1.79 -1.03 1.72", "Se 1.71 -0.99 -1.51", "Se -1.71 -0.99 -1.51", "Se 0.00 1.98 -1.51", "W 1.71 -2.90 0.14", "W 3.37 -0.03 0.14", "W 1.66 2.93 0.14", "W -1.71 -2.90 0.14", "W -1.66 2.93 0.14", "W -3.36 -0.03 0.14"], "next_states_found": [{"higher_by_eV": {"HSE06": 0.03}, "net_spin_μB": 1, "structure": "One Sn lies 0.16 Å along the normal from a site of W, with 3 S at 2.50 Å, 3 Se at 2.68 Å and 6 W at 3.37 Å. Its moments are opposed (a broken-symmetry state), so this isn't a true gap between multiplets."}]}, {"charge": 0, "method": "HSE06", "net_spin_μB": 2, "structure": "One Sn lies 0.14 Å along the normal and 0.07 Å sideways from a site of W, with 3 S at 2.48 (×2) and 2.55 Å, 3 Se at 2.65 (×2) and 2.74 Å and 6 W at 3.28 (×2), 3.36 (×2) and 3.44 (×2) Å.", "largest_moments_μB": ["W 0.38", "W 0.38", "W 0.34", "W 0.34", "Sn 0.08"], "Bader_charges_e": ["Sn +1.53"], "one_electron_levels_in_the_gap_eV": {"HSE06": ["0.11: up, filled, 65% on W, 16% on S, 16% on Se", "0.19: up, filled, 64% on W, 19% on Se, 15% on S", "0.38: up, filled, 63% on W, 17% on Se, 16% on S", "1.98 (×2): up, empty, 49% on W, 24% on Se, 20% on S, 8% on Sn", "0.41: down, filled, 61% on W, 19% on Se, 16% on S", "1.13 (×2): down, empty, 62% on W, 17% on S, 16% on Se", "2.08: down, empty, 32% on Se, 31% on W, 25% on S, 12% on Sn"], "r²SCAN+rVV10 with spin–orbit coupling": ["0.05: filled", "0.21 (×2): filled", "0.50: empty", "0.58: empty", "1.35: empty", "1.43 (×2): empty"]}, "nearest_atoms": ["Sn 0.00 0.00 0.27", "S 1.78 -0.95 1.70", "S -1.78 -0.95 1.70", "S 0.00 2.13 1.67", "Se -1.71 -0.91 -1.54", "Se 1.71 -0.91 -1.54", "Se 0.00 2.07 -1.53", "W -1.64 -2.83 0.13", "W 1.64 -2.83 0.13", "W -3.36 0.03 0.13", "W 3.36 0.03 0.13", "W -1.65 3.01 0.13", "W 1.65 3.01 0.13"], "next_states_found": [{"higher_by_eV": {"HSE06": 0.02}, "net_spin_μB": 0, "structure": "One Sn lies 0.14 Å along the normal and 0.08 Å sideways from a site of W, with 3 S at 2.48 (×2) and 2.55 Å, 3 Se at 2.65 (×2) and 2.74 Å and 6 W at 3.27 (×2), 3.36 (×2) and 3.44 (×2) Å. Its moments are opposed (a broken-symmetry state), so this isn't a true gap between multiplets."}]}, {"charge": -1, "method": "HSE06", "net_spin_μB": 1, "structure": "One Sn lies 0.13 Å along the normal from a site of W, with 3 S at 2.46 and 2.51 (×2) Å, 3 Se at 2.62 and 2.69 (×2) Å and 6 W at 3.30 (×2), 3.35 (×2) and 3.40 (×2) Å.", "largest_moments_μB": ["W 0.37", "W 0.37"], "Bader_charges_e": ["Sn +1.55"], "one_electron_levels_in_the_gap_eV": {"HSE06": ["0.28: up, filled, 63% on W, 19% on Se, 15% on S", "0.50: up, filled, 62% on W, 19% on Se, 17% on S", "0.58: up, filled, 64% on W, 16% on S, 16% on Se", "2.13 (×2): up, empty, 50% on W, 25% on Se, 20% on S, 6% on Sn", "0.53: down, filled, 60% on W, 20% on Se, 17% on S", "0.58: down, filled, 64% on W, 16% on S, 16% on Se", "1.27: down, empty, 63% on W, 17% on S, 17% on Se", "2.18: down, empty, 35% on W, 31% on Se, 23% on S, 10% on Sn"], "r²SCAN+rVV10 with spin–orbit coupling": ["0.08: filled", "0.29 (×2): filled", "0.41 (×2): filled", "0.67: empty", "1.48: empty", "1.54 (×2): empty"]}, "charge_correction_eV": 0.76, "nearest_atoms": ["Sn 0.00 0.00 0.25", "S 1.72 -1.00 1.69", "S -0.02 2.08 1.67", "S -1.81 -1.02 1.67", "Se 1.65 -0.96 -1.55", "Se -1.75 -0.98 -1.54", "Se -0.03 2.01 -1.54", "W 3.30 0.03 0.12", "W 1.62 -2.88 0.13", "W 1.66 2.91 0.12", "W -1.70 -2.90 0.12", "W -3.40 -0.05 0.12", "W -1.66 2.96 0.12"]}, {"charge": -2, "method": "HSE06", "net_spin_μB": 0, "structure": "One Sn lies 0.12 Å along the normal from a site of W, with 3 S at 2.49 Å, 3 Se at 2.66 Å and 6 W at 3.35 Å.", "Bader_charges_e": ["Sn +1.58"], "one_electron_levels_in_the_gap_eV": {"HSE06": ["0.70 (×3): filled, 62% on W, 18% on Se, 16% on S"], "r²SCAN+rVV10 with spin–orbit coupling": ["0.39 (×2): filled", "0.50 (×2): filled", "0.57 (×2): filled"]}, "charge_correction_eV": 3.06, "nearest_atoms": ["Sn 0.00 0.00 0.23", "S 1.76 -1.02 1.67", "S -0.01 2.04 1.67", "S -1.77 -1.02 1.66", "Se -1.72 -0.99 -1.54", "Se -0.01 1.97 -1.55", "Se 1.70 -0.99 -1.55", "W 3.34 0.00 0.12", "W 1.67 2.90 0.12", "W -1.68 -2.90 0.12", "W -3.36 0.00 0.12", "W 1.67 -2.91 0.12", "W -1.68 2.90 0.12"]}], "run_times": ["r²SCAN+rVV10 single point in our DFT code (48 atoms): 16 s on 4 vCPUs (AMD EPYC).", "r²SCAN+rVV10 rough relaxations of the search, up to eight in turn, in our DFT code, 16 runs (48 atoms): 52 to 940 s each on 4 vCPUs (AMD EPYC 9755).", "relaxations with a learned potential, and not DFT (48 atoms): 11 s on one shared H100.", "r²SCAN+rVV10 single point in our DFT code, 6 runs (108 atoms): 33 to 156 s each on 16 vCPUs (AMD EPYC, AMD EPYC 9755).", "r²SCAN+rVV10 relaxation in our DFT code, 8 runs (108 atoms): 84 to 257 s each on 16 vCPUs (AMD EPYC 9755).", "HSE06 single point in our DFT code (108 atoms): 14 s on one H200.", "HSE06 relaxation in our DFT code, 7 runs (108 atoms): 15 to 20 s each on one H100.", "HSE06 search for a lower electronic state in our DFT code, 4 runs (108 atoms): 34 to 50 s each on one H100.", "r²SCAN+rVV10 search for a lower electronic state in our DFT code, 5 runs (108 atoms): 388 to 3,825 s each on 16 vCPUs (AMD EPYC 9755).", "screened hybrid single point in our DFT code (108 atoms): 34 s on one H200.", "screened hybrid single point with a search for a lower electronic state in our DFT code, 4 runs (108 atoms): 38 to 98 s each on one H100.", "rev-vdW-DF2 single point in our DFT code (108 atoms): 26 s on 16 vCPUs (AMD EPYC).", "rev-vdW-DF2 relaxation with a search for a lower electronic state in our DFT code, 4 runs (108 atoms): 118 to 374 s each on 16 vCPUs (AMD EPYC 9755, Intel Xeon Platinum 8488C).", "r²SCAN+rVV10 spin–orbit single point in our DFT code (108 atoms): 15 s on one H200.", "r²SCAN+rVV10 spin–orbit single point with a search for a lower electronic state in our DFT code, 4 runs (108 atoms): 18 to 103 s each on one H100."]}